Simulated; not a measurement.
{"material": "amorphous Ge₁₀Se₈₀Te₁₀", "nominal_atomic_percent": {"Ge": 10.0, "Se": 80.0, "Te": 10.0}, "how_its_cells_were_made": "A learned potential (a NEP) cooled 6 melts of about 100 atoms (starting temperature 1200 K) at 0.7 K/ps, under 0.3 GPa, and another, PET-MAD, annealed them. VASP, in r²SCAN+rVV10 without spin, then relaxed each glass's atoms and volume at 0 K. The melts were cooled under a load, which was chosen to bring six trial glasses near their measured densities. So fast a quench leaves more disorder than a real glass has, and the composition may really crystallise or unmix.", "cell": "Number 6 of 6. One cell's values scatter about the glass's.", "atoms_in_the_cell": {"Ge": 10, "Se": 80, "Te": 10}, "structure": {"method": "A learned potential's quench, last relaxed in r²SCAN+rVV10 by our DFT code.", "cubic_cell_side_angstrom": 14.655, "positions_angstrom": {"Ge": [[8.85, 2.83, 13.55], [10.82, 10.37, 0.08], [10.1, 5.13, 5.77], [11.96, 0.16, 9.08], [2.09, 0.58, 9.13], [4.44, 2.93, 7.75], [6.87, 11.47, 14.27], [13.74, 5.71, 1.95], [12.04, 4.61, 13.64], [11.19, 2.64, 7.35]], "Se": [[4.94, 3.19, 5.4], [7.44, 9.17, 14.39], [11.5, 5.54, 1.15], [5.5, 12.88, 11.3], [2.08, 14.2, 11.31], [7.25, 0.89, 6.21], [13.35, 14.27, 3.52], [2.52, 11.84, 6.93], [2.35, 4.06, 8.0], [3.57, 13.13, 5.04], [2.08, 1.31, 4.46], [6.68, 6.67, 7.15], [7.33, 0.48, 3.92], [8.5, 11.96, 7.08], [1.15, 7.96, 4.21], [13.8, 12.21, 0.0], [7.09, 1.84, 12.25], [2.56, 11.91, 3.43], [4.95, 11.23, 12.89], [7.43, 5.94, 13.92], [10.81, 7.34, 6.23], [2.14, 10.56, 10.86], [0.34, 3.66, 2.02], [5.86, 1.24, 0.75], [12.58, 10.95, 1.61], [14.06, 7.29, 7.46], [4.22, 0.08, 12.04], [8.21, 6.48, 2.93], [6.55, 12.37, 1.83], [11.5, 11.97, 5.69], [8.17, 4.69, 4.44], [5.16, 5.89, 0.11], [6.06, 4.01, 9.18], [13.48, 6.09, 12.42], [2.58, 2.23, 13.96], [12.26, 6.26, 10.41], [3.91, 12.09, 8.77], [14.09, 2.14, 12.26], [3.98, 2.45, 1.26], [13.86, 6.31, 4.26], [1.84, 2.81, 9.94], [11.73, 3.47, 5.17], [2.04, 7.3, 2.1], [13.08, 2.24, 8.72], [4.28, 0.61, 8.17], [3.7, 4.97, 11.73], [10.26, 4.12, 12.12], [13.73, 5.38, 8.78], [10.25, 10.67, 4.09], [1.27, 9.56, 12.91], [0.56, 10.17, 9.23], [8.1, 4.2, 0.68], [13.26, 14.63, 12.13], [3.47, 9.58, 4.07], [4.21, 10.07, 6.2], [11.07, 0.1, 11.29], [11.35, 11.27, 9.47], [9.31, 12.29, 9.37], [0.16, 7.45, 0.71], [9.32, 8.19, 10.11], [10.05, 12.6, 0.03], [9.67, 4.36, 7.98], [1.43, 8.31, 7.98], [8.41, 12.74, 12.98], [9.25, 9.03, 1.25], [11.67, 9.47, 12.72], [13.23, 12.85, 8.71], [13.32, 2.75, 14.39], [10.11, 7.76, 12.29], [6.32, 7.79, 3.5], [10.03, 1.09, 14.64], [9.62, 0.12, 3.46], [3.11, 7.17, 11.7], [4.8, 13.81, 1.42], [10.21, 0.48, 7.49], [0.7, 14.27, 7.58], [1.29, 11.33, 14.46], [10.36, 1.94, 2.2], [2.02, 4.37, 13.37], [6.68, 13.37, 7.13]], "Te": [[1.0, 3.72, 4.55], [3.46, 5.18, 4.93], [7.16, 9.5, 9.92], [7.72, 2.17, 9.81], [0.89, 0.2, 2.51], [11.69, 8.56, 4.14], [5.35, 7.57, 9.15], [13.83, 12.04, 4.78], [7.14, 8.73, 5.7], [4.05, 7.98, 14.09]]}}, "density": {"method": "The volume that VASP's r²SCAN+rVV10 gave after the learned potential's quench.", "known_error": "It was about 4% under the measured density in 32 chalcogenide glasses and films.", "g_per_cm3": 4.39}, "thermal_conductivity": {"method": "Calculated by the harmonic theory of Allen and Feldman, in r²SCAN+rVV10 without spin, by our plane-wave PAW DFT code. That relaxed the cell's atoms again at its volume, to 0.003 eV/Å, and found its force constants by perturbation theory, at 300 eV and Γ. They were interpolated to 4×4×4 wavevectors, with the long-ranged forces of the Born charges. A mode's diffusivity sums its couplings to the others by the heat flux, and we gave that sum's delta function a Gaussian's standard deviation of 0.34 meV, which is four spacings of the lower half of the modes. The modes have Bose–Einstein statistics, and the structure is frozen at every temperature. Anharmonicity, the long free paths of sound waves, any electrons' heat and a film's interfaces are left out.", "known_error": "It usually reads low, and it failed its check on changes. For about 35 chalcogenide glasses and films at room temperature, it gave a median of about 0.75 of the measured value, and 0.6 to 1.15 for eight in ten. Most bulk selenides read about 0.7, as did Ge₂Sb₂Te₅, the best-measured film, while one laboratory's films and two Te-rich glasses mostly read high. It followed the changes among bulk Ge–Ga–Se glasses, but among like tellurides it did worse than assuming none. Other temperatures are unchecked, and many such glasses soften or crystallise below 600 K.", "cautions": ["Some of these results are doubtful; see the notes after them."], "at_300_k_w_per_m_k": 0.135, "along_x_y_and_z_at_300_k_w_per_m_k": [0.126, 0.15, 0.13], "by_temperature_w_per_m_k": {"100 K": 0.126, "150 K": 0.131, "200 K": 0.133, "250 K": 0.135, "300 K": 0.135, "400 K": 0.136, "500 K": 0.136, "600 K": 0.136}, "notes_on_the_results": {"cautions": ["In this cell, some interpolated modes away from Γ are imaginary, and are left out."]}}, "dielectric_response": {"method": "Perturbation theory in r²SCAN+rVV10 by our DFT code, on one shifted k-point, with the ions' part from the harmonic modes at Γ. One soft mode can dominate that part in a cell.", "known_error": "These weren't checked against measurements, and defect levels in a quenched cell's gap can inflate them. In 99 chalcogenide cells the electronic constant was a median 6% above that of a method in VASP, and the static one 9%. In this cell, the program warned that the k-points may be too few for this response.", "electronic_dielectric_constant": 8.6, "static_dielectric_constant": 17.9, "mean_born_charges_e": {"Ge": 2.56, "Se": -0.39, "Te": 0.56}}, "run_times": ["r²SCAN+rVV10 relaxation, perturbation theory with a field and Allen–Feldman sums in our DFT code (100 atoms): 1,382 s on 16 vCPUs (AMD EPYC)."]}